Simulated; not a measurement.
{"formula": "Ba3Pd2Bi4", "space_group": "C2/m", "property": "orbital make-up of the electronic states", "method": {"name": "r²SCAN+rVV10, with Löwdin's projections of the states", "program": "our DFT code", "known_error": "In our tests on 61 crystals, our DFT code and VASP agreed within 0.05 eV on a centre and 1 point on a share nine times in ten, but another choice of orbitals often changes a share by 10 to 60% of itself, and typically moves a centre by 0.1 eV, or by 0.3 for an early metal's d and 0.7 for a metal's p."}, "notes": ["Our DFT code projects the states on free atoms' orbitals, made orthogonal by Löwdin's method, and our own script averages over energy, so counts and shares are approximate.", "A shell's centre is the mean energy of the middle 80% of its filled states, over all its element's atoms, and its marks are the means around their 10% and 90% points. Its count includes its share of the bonds, so a formally empty shell has one too.", "Energies are from the Fermi level, and states are counted down to −12 eV, or −17 for Ba 5p, Bi 6s and Bi 6p. A shell may have gaps between its marks, so its centre is a mean and needn't be a level. Weight in a distant band can pull a mark far out, and the centre too.", "Densities of states are of both spins, and are converged to about 5%, except beside narrow peaks and in dips. Those at the Fermi level are averaged over about 0.1 eV, so beside a steep edge they take in its tail.", "The rest of the states lies in shells that aren't named, such as most elements' outer s, or in no orbital, as between the atoms. Most metals' empty p shells aren't projected on, so their neighbours' counts and shares take in part of that weight.", "The empty d shell of Ba is projected on for the shares, and not for the counts.", "The d shell of Ba is wide enough to take in part of the neighbours' states, so its weight at the Fermi level can be too high.", "These states are calculated without spin–orbit coupling, which would split Ba 5p and Bi 6p."], "values": {"filled_shells": {"Ba 5p": {"electrons_per_atom": 6.0, "centre_eV": -13.86, "lower_mark_eV": -14.1, "upper_mark_eV": -13.4}, "Pd 4d": {"electrons_per_atom": 9.5, "centre_eV": -2.72, "lower_mark_eV": -3.7, "upper_mark_eV": -1.5}, "Bi 6s": {"electrons_per_atom": 1.8, "centre_eV": -10.84, "lower_mark_eV": -12.2, "upper_mark_eV": -7.8}, "Bi 6p": {"electrons_per_atom": 4.0, "centre_eV": -2.35, "lower_mark_eV": -4.8, "upper_mark_eV": -0.6}}, "states_at_the_fermi_level_per_eV_per_atom": 0.19, "mean_states_per_eV_per_atom_in_ranges_from_the_fermi_level": {"−1.5 to 0 eV": 0.64, "−0.3 to 0 eV": 0.2, "0 to 0.3 eV": 0.26, "0 to 1.5 eV": 0.4}, "shares_at_the_fermi_level_percent": {"Bi 6p": 55, "Ba 5d": 21, "Pd 4d": 15, "Bi 6s": 2, "the rest": 6}, "states_at_the_fermi_level_per_eV_per_atom_of_its_element": {"Ba 5d": 0.12, "Pd 4d": 0.13, "Bi 6s": 0.01, "Bi 6p": 0.24}}, "structure": {"cell": {"a": 12.981, "b": 4.968, "c": 9.43, "beta": 98.44}, "sites": [["Ba", "2a", 0, 0, 0], ["Ba", "4i", 0.3479, 0, 0.3399], ["Pd", "4i", 0.4116, 0, 0.7221], ["Bi", "4i", 0.0792, 0, 0.388], ["Bi", "4i", 0.2775, 0, 0.9131]], "relaxed_in": "r²SCAN+rVV10", "starting_structure": "a calculated one from the Alexandria database"}, "ground_state": {"method": "r²SCAN+rVV10", "program": "our DFT code", "energy_above_hull_meV_per_atom": 31, "magnetic_order": "none"}, "notes_on_the_results": {"notes": ["Within 1.5 eV of the Fermi level the density of states, per eV and atom and averaged over about 0.1 eV, is highest (0.97) at −1.05 eV. Within 1.5 eV of the Fermi level it is lowest (0.15) at −0.10 eV."]}, "run_times": {"this_property": ["Our DFT code, r²SCAN+rVV10 single point with density of states, 2 runs (9 atoms, 256 k-points, 1,372-point k-mesh for the density of states): 57 to 63 s each on 16 vCPUs (AMD EPYC).", "Of these, the runs added for the analysis of the shells (methods run: r²SCAN+rVV10) used 15 vCPU-minutes.", "Of these, the runs added for the analysis of the Fermi level (methods run: r²SCAN+rVV10) used 17 vCPU-minutes.", "A calculation may also rest on runs that weren't added for it."]}}